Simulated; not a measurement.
{"formula": "K2LiTiAs2", "space_group": "Ibam", "property": "lattice thermal conductivity", "of": {"temperature_K": 300}, "method": {"name": "the phonons' Boltzmann equation with three-phonon, four-phonon and isotope scattering but none by spins, and wave-like tunnelling between branches, on forces from r²SCAN+rVV10", "program": "The DFT code, phono3py 4.13 and FourPhonon 1.3, with our own scripts for the force constants", "known_error": "In our test of r²SCAN near 300 K on 44 crystals that are bonded in three dimensions, it lay typically 13% above single crystals' measured values and 50% above polycrystals', and one in ten was off by a factor of 2. None of those was a metal or a magnet, or held hydrogen."}, "notes": ["The crystal is taken as perfectly ordered, and any mixing of its elements on one kind of site, as in a solid solution, would usually lower the conductivity, and greatly if their masses differ widely.", "The conductivity is a mean over directions, for the perfect lattice as it is at 0 K, whether or not that survives to this temperature.", "The force constants were fitted to the forces in 58 randomly displaced supercells, with Born charges found by perturbation theory with PBEsol+U, on the crystal as relaxed in that, with a U of 4 eV on Ti.", "The strongest bonds set the cubic forces' share, which says little of a loosely held atom.", "The carriers' medians are weighted by the heat that each mode carries, and that of the free path needn't be the product of the other two. These medians follow whichever modes still carry the heat, so more scattering can raise them.", "The carriers' speed along a direction is only its part that way, and the figures that name no direction are of the mean.", "Branches are counted from the lowest at each wavevector.", "The phonons' mesh has 810 wavevectors, and a listed mode's share of the heat is that of all its equivalent wavevectors together. The modes nearest Γ also stand for the longer waves that the mesh misses, so their shares, and those of the lowest frequencies, depend on the mesh.", "Tunnelling between branches is in the conductivity, and is left out of the shares of the heat and of the medians.", "The heat capacity and the diffusivity too are the vibrations' alone.", "Wavevectors q are in the reciprocal axes of the conventional cell. After ≡ comes the shortest equivalent one.", "The remaining notes are on the crystal's structure and ground state.", "Without a U, the gap in r²SCAN+rVV10 of a compound with moments on an open d shell can be several times too narrow.", "r²SCAN+rVV10 can choose the wrong magnetic order, or give one to a crystal that really has none."], "values": {"conductivity_W_per_m_K": 3.4, "conductivity_by_axis_W_per_m_K": {"a": 3.6, "b": 1.8, "c": 4.9}, "isotopically_pure_conductivity_W_per_m_K": 3.5, "conductivity_in_100_nm_grains_W_per_m_K": 2.6, "conductivity_by_axis_within_one_100_nm_grain_W_per_m_K": {"a": 2.7, "b": 1.3, "c": 3.9}, "frequency_below_which_heat_is_carried_in_100_nm_grains_cm-1": {"50%": 63, "90%": 133}, "percent_of_heat_by_the_lowest_three_branches_in_100_nm_grains": 66, "lattice_thermal_diffusivity_mm2_per_s": 2.2, "isochoric_heat_capacity_MJ_per_m3_K": 1.54, "heat_carriers": {"median_free_path_nm": 24, "median_speed_km_per_s": 2.2, "median_lifetime_ps": 10, "percent_of_heat_capacity_that_carries_half_the_heat": 2.3}, "heat_carriers_along_the_best_direction": {"median_speed_km_per_s": 1.8, "median_lifetime_ps": 9.9, "percent_of_heat_capacity_that_carries_half_the_heat": 2.0}, "heat_carriers_along_the_worst_direction": {"median_speed_km_per_s": 1.3, "median_lifetime_ps": 10.0, "percent_of_heat_capacity_that_carries_half_the_heat": 0.78}, "frequency_below_which_heat_is_carried_cm-1": {"50%": 57, "90%": 121}, "percent_of_heat_by_frequency_cm-1": {"0 to 20": 11, "20 to 40": 21, "40 to 60": 22, "60 to 80": 18, "80 to 100": 10, "100 to 120": 8, "120 to 140": 4, "140 to 160": 1, "160 to 180": 1, "180 to 200": 1, "over 200": 5}, "percent_of_heat_by_branch": {"1": 24, "2": 25, "3": 24, "4": 3, "5": 3, "6": 1, "7 to 36": 20}, "modes_that_carry_the_most_heat": [{"branch": 3, "at": "q = (1/9, 1/5, 1/9)", "equivalent_wavevectors": 8, "frequency_cm-1": 40, "speed_km_per_s": 4.2, "lifetime_ps": 18, "percent_of_heat": 1.8}, {"branch": 3, "at": "q = (1/9, 0, 1/9)", "equivalent_wavevectors": 4, "frequency_cm-1": 37, "speed_km_per_s": 4.4, "lifetime_ps": 22, "percent_of_heat": 1.4}, {"branch": 3, "at": "q = (1/9, 1/5, 0)", "equivalent_wavevectors": 4, "frequency_cm-1": 30, "speed_km_per_s": 4.1, "lifetime_ps": 21, "percent_of_heat": 1.1}, {"branch": 3, "at": "q = (1/9, 0, 0)", "equivalent_wavevectors": 2, "frequency_cm-1": 26, "speed_km_per_s": 4.5, "lifetime_ps": 26, "percent_of_heat": 1.1}, {"branch": 3, "at": "q = (0, 1/5, 1/9)", "equivalent_wavevectors": 4, "frequency_cm-1": 31, "speed_km_per_s": 4.3, "lifetime_ps": 18, "percent_of_heat": 1.1}, {"branch": 2, "at": "q = (0, 0, 1/9)", "equivalent_wavevectors": 2, "frequency_cm-1": 17, "speed_km_per_s": 2.8, "lifetime_ps": 65, "percent_of_heat": 1.1}, {"branch": 2, "at": "q = (1/9, 0, 0)", "equivalent_wavevectors": 2, "frequency_cm-1": 16, "speed_km_per_s": 2.8, "lifetime_ps": 66, "percent_of_heat": 1.1}, {"branch": 2, "at": "q = (0, 1/5, 1/9)", "equivalent_wavevectors": 4, "frequency_cm-1": 19, "speed_km_per_s": 2.7, "lifetime_ps": 42, "percent_of_heat": 1.0}], "heat_capacity_weighted_anharmonic_linewidth_percent_of_frequency": 1.2, "cubic_forces_at_classical_thermal_displacements_percent_of_harmonic": 20, "four_phonon_percent_of_heat_carrying_phonons_scattering": 12, "tunnelling_percent_of_conductivity": 3}, "structure": {"cell": {"a": 6.416, "b": 14.919, "c": 6.313}, "sites": [["K", "8j", 0.2194, 0.1774, 0], ["Li", "4a", 0, 0, 0.25], ["Ti", "4b", 0.5, 0, 0.25], ["As", "8j", 0.2282, 0.4084, 0]], "relaxed_in": "r²SCAN+rVV10", "starting_structure": "a calculated one, made by putting other elements into a structure from the Materials Project or the Crystallography Open Database and relaxing it with the learned potential PET-OMat"}, "ground_state": {"method": "r²SCAN+rVV10", "program": "dft", "energy_above_hull_meV_per_atom": 0, "magnetic_order": "antiferromagnetic"}, "notes_on_the_results": {"notes": ["The forces are those of the antiferromagnetic state that was calculated, at 0 K. Its spins then have less symmetry than the crystal, so the fit averages the force constants over their domains, and misses the harmonic forces by 0.4%. Heat that the spins carry is left out, and so is their scattering of phonons. That scattering would lower the lattice's part, above all where the spins are disordered. In our test at 300 K, MnF₂, MnO and MnTe, and NiO and Fe₂O₃ with a U, came out at 0.7 to 1.4 times their measured conductivities, but Cr₂O₃ at 3.4 times.", "The conductivity would be 17% higher without four-phonon scattering, and 1% lower in the relaxation-time approximation.", "Our own correction for the longest sound waves, which phono3py's mesh samples poorly, gives 8% of the conductivity.", "The grains' walls are taken to scatter every phonon. The conductivity in grains includes 0.12 W/(m K) of tunnelling, which was calculated again with the walls' scattering added to the modes' widths. The values by axis within one grain include tunnelling.", "Tunnelling isn't calculated again for the mean values without four-phonon scattering and with one isotope of each element, but is held at 0.12 W/(m K).", "By the fitted force constants, the lowest optical mode at Γ is 80 cm⁻¹, with 75% of its kinetic energy on As and 23% on K; and the lowest mode of the waves that double the cell, at the zone-boundary point q = (0, 0, 1) ≡ (0, 1, 0), is 30 cm⁻¹, moving the atoms mostly along c, with 60% of its kinetic energy on As, 19% on Ti and 18% on K. Under 40 cm⁻¹ the fit can be off by tens of cm⁻¹, and can hide a weak instability. A mode can be low because its atoms are heavy, so these shares needn't show which atom is held most loosely.", "A separate calculation of its harmonic spectrum, by frozen waves, found no imaginary mode at its own wavevectors."]}, "run_times": {"this_property": ["Drawing of randomly displaced supercells: 2 s on 4 vCPUs (AMD EPYC).", "r²SCAN+rVV10 single point, 62 runs (spin-polarised): from 21 s (72 atoms, 4 k-points) to 4.3 min (120 atoms, 2×2×2 k-mesh) on 16 vCPUs, summing to 88 min.", "PBEsol+U single point (24 atoms, 25 k-points, spin-polarised): 30 s on 4 vCPUs (Intel Xeon).", "PBEsol+U single point (24 atoms, 72 k-points, spin-polarised): 13 s on 16 vCPUs (AMD EPYC).", "PBEsol+U relaxation (24 atoms, 25 k-points, spin-polarised, 5 steps): 30 s on 16 vCPUs (Intel Xeon).", "PBEsol+U single point with band energies, 2 runs (24 atoms, 72 k-points, spin-polarised): 30 s (bands at 63 k-points) and 31 s (bands at 47 k-points) on 16 vCPUs (AMD EPYC).", "PBEsol+U DFPT permittivity and Born charges with their ground state (24 atoms, 36 k-points, further k-points of its own for the field's response, spin-polarised): 1.9 min on 16 vCPUs (AMD EPYC).", "phono3py and FourPhonon, phonon Boltzmann transport with three-phonon scattering and randomly sampled four-phonon processes, after a fit of force constants to given forces (12 atoms, 810 three-phonon q-points): 4.0 min on 16 vCPUs (Intel Xeon).", "Together these used 26 vCPU-hours."]}}